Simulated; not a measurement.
{"formula": "ScHfCu4", "space_group": "P4/mmm", "property": "Bader charges", "method": {"name": "r²SCAN, with Bader's analysis of the density", "program": "our DFT code", "known_error": "In our tests on over 100 crystals, our DFT code's and VASP's mean charges of an element differed by 0.01 e in the median, and by about 0.3 e at most, in perchlorates, where our DFT code's match a calculation with all the electrons."}, "notes": ["A Bader charge is not an oxidation state: in a salt it's usually smaller, and in an alloy it also counts how the atoms share the space.", "Our own script averages the atoms' charges, and gives any maximum of the density on a bond between two like atoms of a non-metal or metalloid to those atoms.", "Electrons between the atoms, as in an electride, count as an atom's unless the density has a maximum there.", "The values leave out spin–orbit coupling."], "caution": "The crystal's structure or ground state is in some doubt; see the notes after the results.", "structure": {"cell": {"a": 3.271, "c": 8.319}, "sites": [["Sc", "1a", 0, 0, 0], ["Hf", "1d", 0.5, 0.5, 0.5], ["Cu", "2g", 0, 0, 0.3244], ["Cu", "2h", 0.5, 0.5, 0.1752]], "relaxed_in": "r²SCAN", "starting_structure": "a calculated one from the Open Quantum Materials Database"}, "values": {"mean_charges_e": {"Sc": 1.52, "Hf": 1.45, "Cu": -0.74}, "mean_basin_volumes_Å3": {"Sc": 10.7, "Hf": 14.1, "Cu": 16.1}}, "ground_state": {"method": "r²SCAN", "program": "our DFT code", "energy_above_hull_meV_per_atom": 17, "magnetic_order": "ferromagnetic", "kind_of_order_is_decided_in_this_method": false}, "notes_on_the_results": {"notes": ["The remaining notes are on the crystal's structure and ground state.", "The magnetic order is undecided, since a rougher run with opposed spins, which are slight within the atomic spheres, ended near or below parallel spins and wasn't followed up. DFT often gives a metal weak moments that the real one lacks, so this one's may not be real."]}, "run_times": {"this_property": ["Our DFT code, r²SCAN single point with Bader charges (6 atoms, 968 k-points, spin-polarised): 55 s on 4 vCPUs (AMD EPYC)."]}}